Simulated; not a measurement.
{"formula": "Ti4AuSi4", "space_group": "C2/m", "property": "Mössbauer parameters", "of": {"nucleus": "197Au"}, "method": {"name": "r²SCAN", "program": "dft", "known_error": "Those of linear gold(I) were 11 to 38% too small, and those of square-planar gold(III) up to 1.9 mm/s off, most of all where the measured one is near zero."}, "notes": ["Spin–orbit coupling is left out, which can move the gradients at and beside Au. In our tests it moved some heavy elements' by next to nothing, and Bi's in Bi₂Se₃ by over half.", "Where the asymmetry is near 1, the signs and Vzz's axis say little.", "The line was fitted to shifts from −1.47 to +2.45 mm/s, so one outside that range may be further off."], "structure": {"cell": {"a": 9.318, "b": 3.703, "c": 8.524, "beta": 111.33}, "sites": [["Ti", "4i", 0.1004, 0, 0.3832], ["Ti", "4i", 0.2444, 0, 0.8345], ["Au", "2a", 0, 0, 0], ["Si", "4i", 0.3757, 0, 0.3911], ["Si", "4i", 0.4558, 0, 0.1626]], "relaxed_in": "r²SCAN", "starting_structure": "a guess, made by putting other elements into a known structure and scaling its cell"}, "values": {"sites": {"Au": {"isomer_shift_mm_per_s": null, "quadrupole_splitting_mm_per_s": 0.7, "Vzz_1e21_V_per_m2": 5.82, "asymmetry": 0.9, "Vzz_axis": "at 50° to its shortest bond (to Si)"}}}, "ground_state": {"method": "r²SCAN", "program": "dft", "energy_above_hull_meV_per_atom": 47, "magnetic_order": "none"}, "notes_on_the_results": {"notes": ["The parameters are for atoms at rest. Velocities are for the γ ray of 77.3 keV. The splitting has the sign of eQVzz, for the ground level's tabulated quadrupole moment Q of +547 mb (Stone, IAEA, INDC(NDS)-0833, 2021).", "At Au the isomer shift comes out as +3.51 mm/s.", "By Löwdin's projections in the DFT code, Au's d orbitals hold 9.49 electrons, and dxy + dx²−y² − (dxz + dyz)/2 − dz² is +0.05, with z along the axis of Vzz. These counts move charge from anions to cations, so they compare only between sites with like neighbours, and to about 0.03 electron. A positive imbalance makes Vzz more positive, but uneven p orbitals, which aren't counted, often outweigh it.", "The isomer shift is against a source in Pt, from the density at the nucleus by a straight line that is fitted to the measured shifts of 12 sites. It misses those by nearly a fifth of their range, so the shift isn't given as a value."]}, "run_times": {"this_property": ["r²SCAN single point with electric field gradients (9 atoms, 3,000 k-points): 64 s on 16 vCPUs (Intel Xeon).", "r²SCAN single point with electric field gradients on a coarser k-mesh as a check (9 atoms, 1,512 k-points): 1.9 min on 4 vCPUs (Intel Xeon).", "r²SCAN single point (9 atoms, 675 k-points): 11 s on 16 vCPUs (AMD EPYC).", "Together these used 28 vCPU-minutes."]}}